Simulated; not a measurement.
{"formula": "AlCrMoO6", "space_group": "P4_2nm", "property": "piezoelectric response", "method": {"name": "r²SCAN+U (U = 1 eV on Cr and 2.7 eV on Mo), from the Berry phases and stresses of strained cells, the Born charges and the vibrations at Γ, at 0 K, with those charges from Berry phases, and with the electronic permittivity in HSE06, in its magnetic order", "program": "dft", "known_error": "In our tests of r²SCAN on three crystals like wurtzite, d₃₃ was 2 to 20% from the measured one, and a soft crystal's coefficients, or those whose electrons' and atoms' parts largely cancel, can be much further off; none of those tests was on a magnet."}, "notes": ["Perturbation theory here doesn't take r²SCAN with spin, so the electronic permittivity, on which k² and g rest in part, is HSE06's. In our tests HSE06's electronic permittivity was 5% below the measured one in MnO, and 7 to 25% below PBEsol+U's in four oxides.", "The coefficients are the independent ones of one domain, in Voigt's notation, with x along a and y in the plane of a and b. e is for a held strain, and d for a free crystal. Both change sign in the inverted crystal.", "The remaining notes are on the crystal's structure and ground state.", "In our tests on oxides, the gap in r²SCAN with a U missed measured ones by 0.5 eV on average, and was about as often too wide as too narrow.", "r²SCAN+U can choose the wrong magnetic order, or give one to a crystal that really has none."], "caution": "Some of these results are doubtful; see the notes after them.", "values": {"largest_longitudinal_e_C_per_m2": 0.61, "largest_longitudinal_d_pC_per_N": 2.1, "largest_shear_d_pC_per_N": 4.7, "size_of_hydrostatic_d_pC_per_N": 1.2, "largest_longitudinal_g_mV_m_per_N": 10.4, "largest_thickness_coupling_k2_percent": 0.5, "largest_shear_thickness_coupling_k2_percent": 1.5, "largest_clamped_film_e31f_C_per_m2": 0.62, "largest_harvesting_figure_GPa": 1.9, "e_C_per_m2": {"e15": -0.59, "e31": -0.32, "e33": -0.15}, "d_pC_per_N": {"d15": -4.7, "d31": -0.6, "d33": 0.0}, "elastic_constants_GPa": {"C11": 309, "C12": 209, "C13": 140, "C33": 477, "C44": 126, "C66": 227}}, "structure": {"cell": {"a": 4.533, "c": 8.722}, "sites": [["Al", "2a", 0, 0, 0], ["Cr", "2a", 0, 0, 0.3298], ["Mo", "2a", 0, 0, 0.663], ["O", "4c", 0.191, 0.191, 0.8325], ["O", "4c", 0.1969, 0.1969, 0.1598], ["O", "4c", 0.2025, 0.2025, 0.5061]], "relaxed_in": "r²SCAN+U (U = 1 eV on Cr and 2.7 eV on Mo)", "starting_structure": "a calculated one from the Alexandria database"}, "ground_state": {"method": "r²SCAN+U", "program": "dft", "energy_above_hull_meV_per_atom": 33, "magnetic_order": "antiferromagnetic"}, "notes_on_the_results": {"notes": ["The longitudinal e is largest in size along any direction 52° from c, at −0.61 C/m². Of that, −0.10 comes from the electrons with the atoms held, and −0.51 from the atoms' shifts.", "A plate's most nearly longitudinal thickness vibration has a coupling k² of up to 0.5%, with the plate's normal along (x, y, z) = (0.85, 0.00, 0.52). Along it, the static permittivity with the cell held is 21.9, and the stiffness against stretching is 354 GPa. A shear thickness vibration's k² is up to 1.5%, with the normal along any direction normal to c. Its motion is along (x, y, z) = (0.00, 0.00, 1.00) if the normal lies along x, with an e of 0.59 C/m² in size and a stiffness at zero field of 126 GPa. The static permittivity along that normal is 21.5.", "In a film that its substrate holds in the plane, the transverse coefficient e₃₁,f, which is the charge on its faces for a stretch in the plane, is up to 0.62 C/m² in size, with the film's normal along (x, y, z) = (0.61, 0.61, 0.50). With that normal, e₃₁,f is +0.62 C/m² for a stretch along (x, y, z) = (−0.36, −0.36, 0.86), against −0.01 for one across that. Of the +0.62, +0.19 comes from the electrons with the atoms held, and +0.43 from the atoms' shifts, to which the vibration at 670 cm⁻¹ (93% O, by kinetic energy) gives +0.32. The harvesting figure e₃₁,f²/ε is up to 1.9 GPa, with the normal along (x, y, z) = (0.61, 0.61, 0.50), where the film's relative permittivity is 22.0.", "In size, the largest longitudinal d is 2.1 pC/N, along any direction 55° from c. The largest voltage coefficient g of a plate with electrodes on its faces, which is d over the free crystal's permittivity, both along its normal, is 10.4 mV m/N, along any direction 55° from c. The largest shear coefficient of any cut is 4.7 pC/N in size, with the field along any direction normal to c, and the shear in a plane that contains the field. The hydrostatic coefficient, which is the polarisation that an equal pressure on all sides gives, is 1.2 pC/N in size. For a field along the polar axis, in whichever sense gives the larger result, the least of the three principal strain coefficients is 0.0 pC/N. That is no further from zero than its error of 0.8 pC/N, so its sign isn't settled.", "For comparison, the crystal was relaxed again and calculated wholly in PBEsol, with a U of 2.8 eV on Cr and 4.38 eV on Mo. Its volume there is 0.2% smaller. Its gap on the k-mesh is then 1.19 eV. That gives a largest longitudinal e of 0.48 C/m² and d of 1.7 pC/N. That relaxation, and any run in PBEsol with phonons or Berry phases, count in this record's times, but not in its values."]}, "run_times": {"this_property": ["r²SCAN+U finite-difference Γ-point phonons with their ground state (18 atoms, 128 k-points, spin-polarised): 12 min on 16 vCPUs (Intel Xeon).", "r²SCAN+U single point with Berry-phase polarisation, 27 runs (18 atoms, spin-polarised): from 12 s (256 k-points) to 73 s (320 k-points) on 16 vCPUs, summing to 14 min.", "HSE06 single point (18 atoms, 75 k-points, spin-polarised): 55 s on 16 vCPUs (AMD EPYC).", "HSE06 DFPT permittivity and Born charges with their ground state (18 atoms, 75 k-points, further k-points of its own for the field's response, spin-polarised): 8.8 min on 32 vCPUs (Intel Xeon).", "PBEsol+U single point, 2 runs (18 atoms, spin-polarised): 16 s (75 k-points) and 28 s (192 k-points) on 4 vCPUs (AMD EPYC).", "PBEsol+U relaxation (18 atoms, 75 k-points, spin-polarised, 5 steps): 12 s on 16 vCPUs (AMD EPYC).", "PBEsol+U single point with band energies, 2 runs (18 atoms, 192 k-points, spin-polarised): 15 s (bands at 37 k-points) and 23 s (bands at 88 k-points) on 16 vCPUs (AMD EPYC).", "PBEsol+U DFPT Γ-point phonons, permittivity and Born charges with their ground state (18 atoms, 128 k-points, further k-points of its own for the field's response, spin-polarised): 1.9 min on 16 vCPUs (AMD EPYC).", "PBEsol+U single point with Berry-phase polarisation, 3 runs (18 atoms, 256 k-points, spin-polarised): 33 to 35 s each on 4 vCPUs (AMD EPYC), summing to 1.7 min.", "PBEsol+U single point with Berry-phase polarisation, 2 runs (18 atoms, 256 k-points, spin-polarised): 23 to 30 s each on 16 vCPUs.", "Together these used 13 vCPU-hours."]}}